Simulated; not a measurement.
{"formula": "RbV2WO8", "space_group": "C2/m", "property": "plasma frequency and Fermi velocity", "method": {"name": "r²SCAN+U (U = 1 eV on V and 3 eV on W)", "program": "The DFT code and BoltzTraP2 26.3.1", "known_error": "In our tests on 28 metals, its plasma frequencies missed the measured ones by 13% in the median and were mostly too high, most of all in the magnets Fe and FeSn, at 1.7 and 2.6 times the measured."}, "notes": ["BoltzTraP2 interpolated the bands from 387 irreducible k-points. The sums over the Fermi surface are at 300 K, without spin–orbit coupling. The plasma frequency is Drude's, unscreened. All electrons are taken to have one mean free path λ, which isn't calculated. Correlations that make electrons heavier are left out.", "These figures depend on the U, and this method can leave a real Mott insulator metallic.", "These are the figures of the magnetic order that is given, and can change much with that order.", "The remaining notes are on the crystal's structure and ground state.", "The magnetic orders were compared without spin–orbit coupling, which is strong on W, and can change which is lowest.", "r²SCAN+U can choose the wrong magnetic order, or give one to a crystal that really has none.", "A U can give moments to a compound with one d electron that really has none, as it does the metal SrVO₃, and VO₂, whose ions really pair.", "With a U, an order of the d orbitals can distort a crystal far more than it really does."], "caution": "Some of these results are doubtful; see the notes after them.", "structure": {"cell": {"a": 9.267, "b": 5.6, "c": 7.993, "beta": 92.74}, "sites": [["Rb", "2a", 0, 0, 0], ["V", "4i", 0.3572, 0, 0.7097], ["W", "2c", 0, 0, 0.5], ["O", "4i", 0.1992, 0, 0.5847], ["O", "4i", 0.3223, 0, 0.9054], ["O", "8j", 0.0441, 0.2395, 0.3362]], "relaxed_in": "r²SCAN+U (U = 1 eV on V and 3 eV on W)", "starting_structure": "a calculated one from the Alexandria database"}, "values": {"plasma_frequency_eV": 1.34, "rms_fermi_velocity_1e5_m_per_s": 3.94, "resistivity_times_mean_free_path_1e-16_ohm_m2": 108, "lowest_plasma_frequency_eV": 0.0, "highest_plasma_frequency_eV": 1.77, "resistivity_times_mean_free_path_along_best_axis_1e-16_ohm_m2": 62.1, "resistivity_times_mean_free_path_along_worst_axis_1e-16_ohm_m2": null}, "ground_state": {"method": "r²SCAN+U", "program": "dft", "energy_above_hull_meV_per_atom": 46, "magnetic_order": "antiferromagnetic"}, "notes_on_the_results": {"notes": ["The plasma frequency is 1.77 eV along b, 1.52 along a and 0.00 normal to the ab plane, with a root mean square of 1.34. On their own k-mesh, these sums have 0.077 states per eV and atom at the Fermi level.", "The resistivity times λ is 62.1 × 10⁻¹⁶ Ω m² along b, 86.4 along a and over 100000 normal to the ab plane, with a harmonic mean of 108. A product of over 999 isn't given as a value, since it is only rough, and the k-mesh's noise can make it far too low.", "A plasma frequency under 0.2 eV may be mostly the k-mesh's noise.", "The remaining notes are on the crystal's structure and ground state.", "The crystal's relaxation began in space group P-3m1 with 12 atoms in the primitive cell, and didn't keep that symmetry.", "The ground state's Fermi level lies about 0.7 eV above a gap of about 2.0 eV, with 2 electrons between them for every 24 atoms.", "The crystal comes out as a metal with its U, which suits insulators: a U favours moments, and an order of charges or orbitals that would open a gap can be missed."]}, "run_times": {"this_property": ["r²SCAN+U single point with band energies, 5 runs (24 atoms, 243 k-points, spin-polarised): from 70 s (bands at 61 k-points) to 2.0 min (bands at 320 k-points) on 16 vCPUs (Intel Xeon), summing to 7.0 min.", "BoltzTraP2, band interpolation and Boltzmann transport, 3 runs (24 atoms, 6 bands): from 2 s (61 irreducible k-points) to 3 s (387 irreducible k-points) on 4 vCPUs (AMD EPYC), summing to 7 s.", "Together these used 1.9 vCPU-hours."]}}